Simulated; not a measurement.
{"formula": "Co", "space_group": "P6_3/mmc", "property": "relaxed structure and ground state", "method": {"name": "BLYP", "program": "dft", "in_general": "The crystal is relaxed with density functional theory in a plane-wave PAW code, using BLYP, a GGA functional, with spin. DFT starts from a learned potential's guess (PET-MAD or PET-OMat) where that lies near the starting structure, and from the starting structure too where the guess goes far. A few collinear magnetic orders are tried wherever a moment survives, and the relaxation keeps the starting symmetry unless such an order lowers it. All this is at 0 K, for perfectly ordered crystals, without zero-point energy, spin–orbit coupling, a Hubbard U or long-range dispersion forces."}, "structure": {"cell": {"a": 2.532, "c": 4.089}, "sites": [["Co", "2c", "1/3", "2/3", 0.25]], "relaxed_in": "BLYP", "starting_structure": "a measured one from the Crystallography Open Database", "before_relaxation": {"space_group": "P6_3/mmc", "cell": {"a": 2.507, "c": 4.07}, "sites": [["Co", "2c", "1/3", "2/3", 0.25]]}}, "values": {"volume_Å3_per_atom": 11.35, "density_g_per_cm3": 8.62, "formation_energy_eV_per_atom": 0.0, "band_gap_eV": 0.0, "magnetic_order": "ferromagnetic", "net_spin_moment_μB_per_formula_unit": 1.62, "largest_atomic_spin_moment_μB": 1.69}, "measured": ["Measured at an unlisted temperature: a = 2.507 Å and c = 4.070 Å (Taylor and Floyd, Acta Crystallographica, 1950; COD 9010967). The relaxed volume is 2.5% larger."], "notes_on_the_results": {"notes": ["Relaxed Co: space group P6_3/mmc, 2 atoms in the primitive cell, 11.35 Å³ per atom, 8.62 g/cm³", "Neighbours: Co has 12 Co (6 at 2.51 and 6 at 2.53 Å) [anticuboctahedron].", "Formation energy: 0.000 eV per atom, from ferromagnetic hcp Co (space group P6_3/mmc).", "Magnetism: ferromagnetic, with a net moment of 1.62 μB per formula unit (μ₀M = 1.667 T). The moments within atomic spheres, whose radii are about 0.4 of each atom's shortest bond and so grow with it, are Co 1.69 μB.", "This is the lowest state found from eight collinear starts. On the structure relaxed from parallel spins, rougher runs with fewer k-points give the states these energies in meV per Co, by the share of Co–Co pairs that are opposed: parallel, 0; half at 2.51 Å, none at 2.53 Å and half at 3.57 Å, +122; 1/3 at 2.51 Å, 2/3 at 2.53 Å and all at 3.57 Å (1.2 μB on Co), +202; 2/3 at 2.51 Å, 2/3 at 2.53 Å and 1/3 at 3.57 Å (1.1 μB on Co), +222; all at 2.51 Å, none at 2.53 Å and all at 3.57 Å (1.0 μB on Co), +236. With each relaxed and with the full k-points, the best other state lies 105 meV per Co higher. The list leaves out further states, from +236 up.", "Band gap (BLYP): none, so it is a metal. The density of states at the Fermi level, averaged over about 0.1 eV, is 0.92 per eV per atom. Its spin polarisation is 67%, in favour of the minority spin."]}, "run_times": {"this_calculation": ["BLYP single point, 11 runs: from 4 s (2 atoms, 2,890 k-points, spin-polarised, light settings) to 15 s (4 atoms, 1,500 k-points, spin-polarised, light settings) on 4 vCPUs, summing to 71 s.", "BLYP relaxation, 3 runs (spin-polarised, 6 steps): from 12 s (2 atoms, 10,816 k-points) to 15 s (4 atoms, 1,125 k-points) on 4 vCPUs, summing to 41 s.", "BLYP relaxation (4 atoms, 5,408 k-points, spin-polarised, 10 steps): 17 s on 16 vCPUs (Intel Xeon).", "BLYP single point with band energies (2 atoms, 10,816 k-points, bands at 638 k-points, spin-polarised): 20 s on 4 vCPUs (Intel Xeon).", "Together these used 13 vCPU-minutes."]}}